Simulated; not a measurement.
{"formula": "YVF7", "space_group": "P2_1/c", "property": "magnetic ground state among collinear orders", "method": {"name": "r²SCAN+U (U = 1 eV on V)", "program": "dft", "known_error": "On oxides and halides with a U in our tests, it told rightly whether a magnet has a net moment or is an antiferromagnet in 158 of 184, missed measured ordered moments by 0.3 μB on average, and gave an order to 10 of 11 that really have none. Its competing phases and elements may have used any of our builds. Put on one zero, their energies agreed within 0.13 meV per atom in nine of ten, but about one magnetic run in fifty ended in another state."}, "notes": ["The moments are spins alone, and a site's is that within a sphere whose radius is about 0.4 of its atom's shortest bond.", "In our tests on five chlorides and bromides, the gap in r²SCAN with a U was up to 1.5 eV too narrow. We have tested no fluoride, whose gap may be several eV too narrow.", "A U can give moments to a compound with one d electron that really has none, as it does the metal SrVO₃, and VO₂, whose ions really pair."], "caution": "Some of these results are doubtful; see the notes after them.", "values": {"magnetic_order": "ferromagnetic", "kind_of_order_is_decided_in_this_method": false, "net_moment_μB_per_formula_unit": 1.0, "magnetisation_T": 0.095, "site_moments_μB": {"V": 0.77}, "list_of_orders": [{"order": "spins opposed in all of the V–V pairs at 5.13 Å, none at 5.17 Å, none at 5.25 Å and half at 5.35 Å", "energy_meV_per_magnetic_atom": -0.3}, {"order": "spins opposed in none of the V–V pairs at 5.13 Å, all at 5.17 Å, none at 5.25 Å and half at 5.35 Å", "energy_meV_per_magnetic_atom": -0.2}, {"order": "spins opposed in none of the V–V pairs at 5.13 Å, all at 5.17 Å, all at 5.25 Å and half at 5.35 Å", "energy_meV_per_magnetic_atom": -0.2}, {"order": "spins opposed in all of the V–V pairs at 5.13 Å, none at 5.17 Å, all at 5.25 Å and half at 5.35 Å", "energy_meV_per_magnetic_atom": -0.2}, {"order": "parallel spins", "energy_meV_per_magnetic_atom": 0}]}, "structure": {"cell": {"a": 8.703, "b": 5.419, "c": 11.654, "beta": 117.06}, "sites": [["Y", "4e", 0.1919, 0.2412, 0.2693], ["V", "4e", 0.2734, 0.7468, 0.0448], ["F", "4e", 0.0308, 0.589, 0.7291], ["F", "4e", 0.0435, 0.7411, 0.9533], ["F", "4e", 0.2527, 0.5472, 0.1691], ["F", "4e", 0.2684, 0.0242, 0.1374], ["F", "4e", 0.2858, 0.038, 0.4568], ["F", "4e", 0.2937, 0.5523, 0.4232], ["F", "4e", 0.4945, 0.2347, 0.3616]], "relaxed_in": "r²SCAN+U (U = 1 eV on V)", "starting_structure": "a guess, made by putting other elements into another crystal's structure, and relaxing or resizing it with learned potentials"}, "ground_state": {"method": "r²SCAN+U", "program": "dft", "energy_above_hull_meV_per_atom": 0}, "notes_on_the_results": {"notes": ["By their coarse meshes of k-points, the list's energies can be several meV off.", "The lowest orders that were compared lie within 1 meV per magnetic atom of each other, so in this method the crystal would order only below about 10 K, if at all, unless other pairs of spins couple more strongly.", "The magnetic order is undecided, since the lowest states are too close to rank with confidence. One of them has opposed spins and no net moment, and the values are for another.", "No state is clearly lower than this one, of those found from 14 collinear starts. The list's distances and energies, per V, are from rougher runs with fewer k-points, on the structure relaxed from parallel spins. With the full k-points, and relaxed only where that promised a gain, the best other state lies 0.2 meV per V lower. That is so slight that parallel spins are shown by convention. The gap depends on the order: in r²SCAN+U and on the same k-points, another state, with opposed spins and no net moment, has a gap that is 0.11 eV wider. The list leaves out further states, from 0.0 up.", "The electrons with a U may settle in several states, and this is the lowest that a search found in this cell."]}}